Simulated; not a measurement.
{"formula": "Na2CuP", "space_group": "Cmcm", "property": "infrared spectrum", "method": {"name": "r²SCAN, from the harmonic vibrations at Γ and the Born charges", "program": "dft", "known_error": "In our tests of r²SCAN on 200 measured infrared and Raman lines of 41 crystals, half of the frequencies were within 1.6% and nine in ten within 7%, soft ones worst, but no intensity was compared with a measurement."}, "notes": ["By symmetry, the optical modes are 3Ag + 3B1g + B2g + 2B3g, seen in Raman spectra alone; 3B1u + 4B2u + 3B3u, seen in infrared spectra alone; and 2Au, seen in neither.", "Only a few kinds of bond are examined in naming a mode's motion, so it may also stretch others.", "The lines are at their harmonic, transverse frequencies. Stability away from Γ wasn't calculated. Intensities are areas, averaged over directions and for a mole of the formula as it's written. A relative one has the largest as 100, and is null where symmetry forbids the line. Brackets give the direction of the field that is absorbed. Only the main shares of the kinetic energy are given."], "values": {"infrared_active_lines": 10, "strongest_line_cm-1": 311, "its_intensity_km_per_mol": 266, "total_intensity_km_per_mol": 932, "highest_polar_longitudinal_frequency_cm-1": 396, "lines": [{"frequency_cm-1": 108, "symmetry": "Au", "relative_intensity": null, "raman_active": false, "kinetic_energy": "Cu 99%"}, {"frequency_cm-1": 111, "symmetry": "B1u (∥ c)", "relative_intensity": 14, "raman_active": false, "kinetic_energy": "Cu 57%, Na 42%"}, {"frequency_cm-1": 116, "symmetry": "B1g", "relative_intensity": null, "raman_active": true, "kinetic_energy": "Na 88%"}, {"frequency_cm-1": 122, "symmetry": "B3u (∥ a)", "relative_intensity": 8, "raman_active": false, "kinetic_energy": "Cu 47%, Na 43%"}, {"frequency_cm-1": 132, "symmetry": "B1u (∥ c)", "relative_intensity": 26, "raman_active": false, "kinetic_energy": "Cu 52%, Na 24%, P 24%"}, {"frequency_cm-1": 132, "symmetry": "B2u (∥ b)", "relative_intensity": 48, "raman_active": false, "kinetic_energy": "Na 65%, Cu 30%"}, {"frequency_cm-1": 142, "symmetry": "B1g", "relative_intensity": null, "raman_active": true, "kinetic_energy": "Na 77%, P 23%"}, {"frequency_cm-1": 144, "symmetry": "Au", "relative_intensity": null, "raman_active": false, "kinetic_energy": "Na 99%"}, {"frequency_cm-1": 144, "symmetry": "Ag", "relative_intensity": null, "raman_active": true, "kinetic_energy": "Na 100%"}, {"frequency_cm-1": 144, "symmetry": "B2g", "relative_intensity": null, "raman_active": true, "kinetic_energy": "Na 100%"}, {"frequency_cm-1": 159, "symmetry": "B2u (∥ b)", "relative_intensity": 16, "raman_active": false, "kinetic_energy": "Cu 75%, P 16%"}, {"frequency_cm-1": 163, "symmetry": "B3u (∥ a)", "relative_intensity": 11, "raman_active": false, "kinetic_energy": "Na 94%"}, {"frequency_cm-1": 194, "symmetry": "B2u (∥ b)", "relative_intensity": 1, "raman_active": false, "kinetic_energy": "Na 93%"}, {"frequency_cm-1": 195, "symmetry": "B3g", "relative_intensity": null, "raman_active": true, "kinetic_energy": "Na 98%"}, {"frequency_cm-1": 198, "symmetry": "B1g", "relative_intensity": null, "raman_active": true, "kinetic_energy": "P 65%, Na 35%"}, {"frequency_cm-1": 210, "symmetry": "Ag", "relative_intensity": null, "raman_active": true, "kinetic_energy": "Na 99%"}, {"frequency_cm-1": 220, "symmetry": "B3u (∥ a)", "relative_intensity": 60, "raman_active": false, "kinetic_energy": "P 68%, Na 30%"}, {"frequency_cm-1": 266, "symmetry": "B3g", "relative_intensity": null, "raman_active": true, "kinetic_energy": "P 98%"}, {"frequency_cm-1": 311, "symmetry": "B1u (∥ c)", "relative_intensity": 100, "raman_active": false, "kinetic_energy": "P 54%, Cu 45%", "motion": "stretches Cu–P"}, {"frequency_cm-1": 343, "symmetry": "Ag", "relative_intensity": null, "raman_active": true, "kinetic_energy": "P 99%", "motion": "stretches Cu–P"}, {"frequency_cm-1": 374, "symmetry": "B2u (∥ b)", "relative_intensity": 67, "raman_active": false, "kinetic_energy": "P 56%, Cu 43%", "motion": "stretches Cu–P"}]}, "structure": {"cell": {"a": 8.632, "b": 6.928, "c": 5.186}, "sites": [["Na", "8g", 0.1728, 0.3573, 0.25], ["Cu", "4a", 0, 0, 0], ["P", "4c", 0, 0.7398, 0.25]], "relaxed_in": "r²SCAN", "starting_structure": "a measured one from the Crystallography Open Database"}, "ground_state": {"method": "r²SCAN", "program": "dft", "energy_above_hull_meV_per_atom": 0, "magnetic_order": "none"}, "notes_on_the_results": {"notes": ["The Born charges, as means over directions and each element's atoms, are 1.11 for Na, 0.18 for Cu and −2.39 for P. A line's dipole needn't follow from the mean Born charges, since their principal values run from −0.65 to 1.57 for Cu and from −2.80 to −1.67 for P.", "The remaining notes are on the crystal's structure and ground state.", "At its size, the gap in r²SCAN is typically 20 to 40% too narrow, by our tests, and can be under half the real one."]}, "run_times": {"this_property": ["r²SCAN DFPT Γ-point phonons, permittivity and Born charges with their ground state (8 atoms, 144 k-points, 480-point k-mesh for the density and further k-points of its own for the field's response): 1.9 min on 4 vCPUs (Intel Xeon 6975P-C)."]}}